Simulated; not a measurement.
{"formula": "Ba3RhGa3", "space_group": "C2/m", "property": "electric field gradients and quadrupole couplings", "method": {"name": "r²SCAN", "program": "dft", "known_error": "In our tests on 74 crystals, 83 quadrupole couplings of various elements lay typically 10% from the measured ones, and within 25% four times in five, though small ones can be far off."}, "notes": ["The gradients are for atoms at rest. Vzz is the tensor's principal value of largest size. A coupling is the size of eQVzz/h, for the isotope's tabulated quadrupole moment Q (Stone, IAEA, INDC(NDS)-0833, 2021). A site's number counts its element's sites in the structure's order."], "caution": "Some of these results are doubtful; see the notes after them.", "values": {"sites": {"Ba1": {"Vzz_1e21_V_per_m2": -6.13, "asymmetry": 0.77, "isotope": "137Ba", "quadrupole_coupling_size_MHz": 35.0, "highest_NQR_line_MHz": 19.1}, "Ba2": {"Vzz_1e21_V_per_m2": 4.73, "asymmetry": 0.36, "isotope": "137Ba", "quadrupole_coupling_size_MHz": 27.0, "highest_NQR_line_MHz": 13.8}, "Ba3": {"Vzz_1e21_V_per_m2": -6.69, "asymmetry": 0.49, "isotope": "137Ba", "quadrupole_coupling_size_MHz": 38.2, "highest_NQR_line_MHz": 19.8}, "Rh": {"Vzz_1e21_V_per_m2": -6.26, "asymmetry": 0.16}, "Ga1": {"Vzz_1e21_V_per_m2": 4.6, "asymmetry": 0.77, "Vzz_axis": "at 69° to its shortest bond (to Rh)", "isotope": "69Ga", "quadrupole_coupling_size_MHz": 19.0, "highest_NQR_line_MHz": 10.4}, "Ga2": {"Vzz_1e21_V_per_m2": 6.54, "asymmetry": 0.43, "Vzz_axis": "along b", "isotope": "69Ga", "quadrupole_coupling_size_MHz": 27.1, "highest_NQR_line_MHz": 13.9}, "Ga3": {"Vzz_1e21_V_per_m2": 8.07, "asymmetry": 0.86, "Vzz_axis": "along b", "isotope": "69Ga", "quadrupole_coupling_size_MHz": 33.4, "highest_NQR_line_MHz": 18.6}}}, "structure": {"cell": {"a": 13.128, "b": 4.338, "c": 16.07, "beta": 110.34}, "sites": [["Ba", "4i", 0.0176, 0, 0.3914], ["Ba", "4i", 0.1097, 0, 0.9189], ["Ba", "4i", 0.2448, 0, 0.2412], ["Rh", "4i", 0.2797, 0, 0.6127], ["Ga", "4i", 0.3006, 0, 0.4623], ["Ga", "4i", 0.4076, 0, 0.9214], ["Ga", "4i", 0.4487, 0, 0.7578]], "relaxed_in": "r²SCAN", "starting_structure": "a guess, made by putting other elements into a known structure and scaling its cell"}, "ground_state": {"method": "r²SCAN", "program": "dft", "energy_above_hull_meV_per_atom": 85, "magnetic_order": "none"}, "notes_on_the_results": {"notes": ["By Löwdin's projections, Ga1's p orbital along the axis of Vzz holds 0.67 electrons, and the two across it 0.67 each on average; Ga2's p orbital along the axis of Vzz holds 0.63 electrons, and the two across it 0.76 each on average; Ga3's p orbital along the axis of Vzz holds 0.61 electrons, and the two across it 0.77 each on average. These counts move charge from anions to cations, so they compare only between sites with like neighbours, and to about 0.03 electron. In our tests an imbalance of under 0.2 electron followed the gradient poorly.", "At Ba1, Ba2, Ba3 and Rh, a coarser mesh of k-points may change the gradient by up to a quarter, or by 0.04 × 10²¹ V/m² where it is small.", "Where the asymmetry is near 1, Vzz's sign and axis say little."]}, "run_times": {"this_property": ["r²SCAN single point with electric field gradients, 2 runs (14 atoms): 22 s (216 k-points) and 35 s (432 k-points) on 16 vCPUs (AMD EPYC).", "r²SCAN single point (14 atoms, 216 k-points): 25 s on 16 vCPUs (AMD EPYC).", "Together these used 22 vCPU-minutes."]}}